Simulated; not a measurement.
{"formula": "Fr3MnCl5", "space_group": "I4/mcm", "property": "magnetic ground state among collinear orders", "method": {"name": "r²SCAN+U+rVV10 (U = 1.7 eV on Mn)", "program": "dft", "known_error": "On oxides and halides with a U in our tests, it told rightly whether a magnet has a net moment or is an antiferromagnet in 158 of 184, missed measured ordered moments by 0.3 μB on average, and gave an order to 10 of 11 that really have none."}, "notes": ["The moments are spins alone, and a site's is that within a sphere whose radius is about 0.4 of its atom's shortest bond.", "A label such as Cl2 counts that element's sites, in the structure's order.", "The values with spin–orbit coupling rest on a further run, with no atom moved and the spins started along c. All the others leave it out.", "Nearly all the compounds of Fr from which the hull is built are copies of like elements' compounds, so a missing competing phase is likelier than usual.", "In our tests on five chlorides and bromides, the gap in r²SCAN with a U was up to 1.5 eV too narrow."], "caution": "Some of these results are doubtful; see the notes after them.", "values": {"magnetic_order": "ferromagnetic", "kind_of_order_is_decided_in_this_method": false, "net_moment_μB_per_formula_unit": 5.0, "magnetisation_T": 0.18, "site_moments_μB": {"Mn": 4.3, "Cl2": 0.04}, "with_spin_orbit": {"sizes_of_spin_moments_μB": {"Mn": 4.3}, "net_spin_moment_μB_per_formula_unit": 5.0}, "without_it_on_the_same_k_points": {"sizes_of_spin_moments_μB": {"Mn": 4.3}, "net_spin_moment_μB_per_formula_unit": 5.0}}, "structure": {"cell": {"a": 9.26, "c": 14.93}, "sites": [["Fr", "4a", 0, 0, 0.25], ["Fr", "8h", 0.16, 0.66, 0], ["Mn", "4b", 0, 0.5, 0.25], ["Cl", "4c", 0, 0, 0], ["Cl", "16l", 0.1454, 0.6454, 0.3428]], "relaxed_in": "r²SCAN+U+rVV10 (U = 1.7 eV on Mn)", "starting_structure": "a guess, made by putting other elements into another crystal's structure, with its cell estimated from like compounds, by learned potentials and a fit to DFT's volumes"}, "ground_state": {"method": "r²SCAN+U+rVV10", "program": "dft", "energy_above_hull_meV_per_atom": 17}, "notes_on_the_results": {"notes": ["The lowest orders that were compared lie within 1 meV per magnetic atom of each other, so in this method the crystal would order only below about 10 K, if at all, unless other pairs of spins couple more strongly.", "The magnetic order is undecided, since the lowest states are too close to rank with confidence. One of them has opposed spins and no net moment, and the values are for another.", "This is the lowest state found from seven collinear starts. The gap depends on the order: in r²SCAN+U+rVV10 and on the same k-points, another state, with opposed spins and no net moment, has a gap that is 0.16 eV wider."]}}